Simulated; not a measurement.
{"formula": "Nb3Al", "space_group": "Pm-3n", "property": "sound speeds, the Debye temperature, and rough estimates of the thermal conductivity", "method": {"name": "Christoffel's equation for sound, starting from the crystal as relaxed in rVV10", "program": "VASP 6.6.1", "run_in": "rVV10", "by_quantity": ["Debye temperature, longitudinal speed of sound, transverse speed of sound: rVV10, from the elastic constants"], "in_general": "The elastic constants, from strained cells in the ground state's own method, give the speeds and the Debye temperature. Cahill's model gives the conductivity of a glass, and Slack's formula a rough one for the crystal, with no scattering calculated and the anharmonicity guessed from Poisson's ratio. In our test on 51 measured crystals, with r²SCAN's elastic constants, Slack's was typically off by a factor of 2.6, either way. The ground state's own program gives the stresses. Our own scripts fit the elastic constants to them, and apply the published formulas."}, "values": {"longitudinal_sound_speed_of_a_polycrystal_in_km/s": 5.41, "shear_sound_speed_of_a_polycrystal_in_km/s": 2.25, "Debye_mean_of_the_sound_speeds_in_km/s": 2.44, "highest_sound_speed_in_any_direction_in_km/s": 6.11, "lowest_sound_speed_in_any_direction_in_km/s": 1.68, "acoustic_impedance_of_a_polycrystal_in_MRayl": 38.5, "Debye_temperature_from_the_elastic_constants_in_K": 278, "least_lattice_thermal_conductivity_at_300_K_by_Cahill's_model_in_W/(m_K)": 0.73, "lattice_thermal_conductivity_at_300_K_by_Slack's_formula_in_W/(m_K)": null}, "structure": {"cell": {"a": 5.225}, "sites": [["Nb", "6c", 0.25, 0, 0.5], ["Al", "2a", 0, 0, 0]], "relaxed_in": "rVV10", "starting_structure": "a calculated one from the Materials Project"}, "notes_on_the_results": {"notes": ["Sound, from the elastic constants by VASP's rVV10: in a polycrystal 5.41 km/s lengthwise and 2.25 in shear, from a bulk modulus of 160 GPa, a shear modulus of 36.1 GPa and a density of 7.12 g/cm³. Its acoustic impedance is 38.5 MRayl.", "The three waves' speeds in km/s are 6.11, 1.68 and 1.68 along a. Over all directions they range from 1.68 to 6.11.", "Debye temperature: 278 K, from a mean speed of 2.44 km/s, which is over the single crystal's directions and weights the slowest waves most.", "Cahill's model gives 0.73 W/(m K) at 300 K for the conductivity that its lattice would have as a glass, which is roughly the least that it could have.", "In rVV10 it is a metal, whose electrons carry and scatter heat, so Slack's estimate is left out."]}, "run_times": {"this_calculation": ["The learned potential PET-OMat, finite-difference Hessian to precondition DFT's relaxation, 2 runs (8 atoms): 11 s each on 4 vCPUs (AMD EPYC).", "VASP, rVV10 relaxation in a fixed cell for the elastic constants, 2 runs (8 atoms, 13×13×13 k-mesh, 6 steps): 27 to 38 min each on 16 vCPUs (AMD EPYC).", "Together these used 17 vCPU-hours."]}}